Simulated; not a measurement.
{"formula": "CoNiGa3", "space_group": "Imma", "property": "magnetic ground state among collinear orders", "method": {"name": "r²SCAN", "program": "dft", "known_error": "On metals of V to Ni other than oxides and halides in our tests, it told rightly whether a magnet has a net moment or is an antiferromagnet in 82 of 96, made strong magnets' net moments 14% too large on average, and gave moments to 13 of 22 that have no magnetic order. Its competing phases and elements may have used any of our builds. Put on one zero, their energies agreed within 0.13 meV per atom in nine of ten, but about one magnetic run in fifty ended in another state."}, "notes": ["The moments are spins alone, and a site's is that within a sphere whose radius is about 0.4 of its atom's shortest bond.", "A label such as Co1 counts that element's sites, in the structure's order.", "r²SCAN puts the magnetic metals Cr, Fe and Co too low in energy beside many of their compounds, so one that has been made can seem unstable, most of all where that element is among its competing phases.", "Plain r²SCAN's moments in the antiferromagnetic metals that we tested were about right where the measured ones are large, but 1 to 2 μB too high where those are about 2 μB or less. Plain r²SCAN also gives moments, small or large, to many metals that have no magnetic order."], "caution": "Some of these results are doubtful; see the notes after them.", "values": {"magnetic_order": "antiferromagnetic", "kind_of_order_is_decided_in_this_method": true, "net_moment_μB_per_formula_unit": 0.0, "site_moments_μB": {"Co1": [0.15, -0.15], "Co2": [0.83, -0.83], "Ni": [0.05, -0.05]}, "list_of_orders": [{"order": "the ground state's order (spins opposed in all of the Co2–Co2 pairs at 2.84 Å and all at 6.90 Å)", "energy_meV_per_magnetic_atom": -15.4}, {"order": "spins opposed in all of the Co2–Co2 pairs at 2.84 Å and half at 6.90 Å", "energy_meV_per_magnetic_atom": -11.0}, {"order": "spins opposed in half of the Co2–Co2 pairs at 2.84 Å and half at 6.90 Å (0.7 μB on Co)", "energy_meV_per_magnetic_atom": -7.5}, {"order": "spins opposed in half of the Co2–Co2 pairs at 2.84 Å and none at 6.90 Å (0.6 μB on Co)", "energy_meV_per_magnetic_atom": -6.2}, {"order": "no moments", "energy_meV_per_magnetic_atom": 0}]}, "structure": {"cell": {"a": 3.991, "b": 11.335, "c": 11.974}, "sites": [["Co", "4e", 0, 0.25, 0.0026], ["Co", "4e", 0, 0.25, 0.3341], ["Ni", "8h", 0, 0.0027, 0.6777], ["Ga", "8h", 0, 0.1202, 0.5046], ["Ga", "8h", 0, 0.1225, 0.1594], ["Ga", "8h", 0, 0.1284, 0.8431]], "relaxed_in": "r²SCAN", "starting_structure": "a calculated one from the Alexandria database"}, "ground_state": {"method": "r²SCAN", "program": "dft", "energy_above_hull_meV_per_atom": 34}, "notes_on_the_results": {"notes": ["By their coarse meshes of k-points, the list's energies can be several meV off.", "Spins are opposed in all of the Co2–Co2 pairs at 2.83 Å and in none at 3.99 Å. The spins form alternating (001) layers, 2.0 to 4.0 Å apart.", "This is the lowest state found from 21 collinear starts. The list's distances and energies, per magnetic atom, are from rougher runs with fewer k-points, on the structure relaxed from parallel spins. With the two compared states relaxed and with the full k-points, this state lies 16.6 meV per magnetic atom below the state without moments. The list leaves out further states, from −6.1 up. The atoms that count as magnetic here are half of the Co."]}}